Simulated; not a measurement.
{"formula": "MoFe11C4", "space_group": "P1", "property": "relaxed structure and formation energy", "method": {"name": "r²SCAN", "program": "dft", "known_error": "On magnetic metals in our tests, it missed measured formation enthalpies by 0.08 eV per atom and volumes by 2% on average. Its competing phases and elements may have used any of our builds. Put on one zero, their energies agreed within 0.13 meV per atom in nine of ten, but about one magnetic run in fifty ended in another state."}, "notes": ["A learned potential took the relaxation's first steps, and DFT finished it. No distortion of lower symmetry was looked for, except any that an order of spins or orbitals brings, so the crystal may be unstable against one.", "The hull is built from a list of measured and predicted phases of these elements, in the same method. Most of those were relaxed by a learned potential and then loosely by DFT, which in a few left the potential's cell as it was.", "In our tests the cohesive energies of 22 transition metals missed by 0.4 eV per atom on average, and a compound carries its elements' errors in proportion.", "The states at the Fermi level are averaged over about 0.1 eV.", "A label such as Fe1 counts that element's sites, in the structure's order.", "The relaxed crystal is itself among the listed phases, one from the Materials Project.", "r²SCAN puts the magnetic metals Cr, Fe and Co too low in energy beside many of their compounds, so one that has been made can seem unstable, most of all where that element is among its competing phases. In our tests, the formation energies of CoSb, Co₂P, Zr₂Co, HfCo₂, FeGe, FeSi and Cr₃Si lay about 0.1 to 0.2 eV per atom above measured ones, but those of Pt's alloys with Cr or Fe (CrPt₃, FePt, FePt₃ and Fe₃Pt) lay about as far below.", "r²SCAN can give a metal moments that are too large, or that the real one lacks, and can choose the wrong order."], "structure": {"cell": {"a": 4.641, "b": 5.209, "c": 6.648, "alpha": 90.18, "beta": 89.3, "gamma": 90.42}, "sites": [["Mo", "1a", 0, 0, 0], ["Fe", "1a", 0.0101, 0.7058, 0.6812], ["Fe", "1a", 0.0015, -0.0069, 0.3865], ["Fe", "1a", 0.1624, 0.4971, -0.0006], ["Fe", "1a", 0.1684, 0.2195, 0.6824], ["Fe", "1a", 0.1878, 0.4911, 0.3719], ["Fe", "1a", 0.5017, 0.8363, 0.8605], ["Fe", "1a", 0.5067, 0.1341, 0.1865], ["Fe", "1a", 0.5027, 0.8501, 0.4907], ["Fe", "1a", 0.6522, 0.3522, 0.8613], ["Fe", "1a", 0.663, 0.6278, 0.1781], ["Fe", "1a", 0.6867, 0.3513, 0.4934], ["C", "1a", 0.2823, 0.8018, 0.1869], ["C", "1a", 0.396, 0.5454, 0.6683], ["C", "1a", 0.7818, 0.0402, 0.6825], ["C", "1a", 0.8979, 0.3028, 0.1985]], "relaxed_in": "r²SCAN", "before_relaxation": {"source": "a calculated one from the Alexandria database", "space_group": "P1", "cell": {"a": 4.526, "b": 5.041, "c": 6.858, "alpha": 90.45, "beta": 90.42, "gamma": 90.62}, "sites": [["Mo", "1a", 0, 0, 0], ["Fe", "1a", 0.0034, 0.7154, 0.6857], ["Fe", "1a", 0.0077, 0.0043, 0.3763], ["Fe", "1a", 0.161, 0.5047, 0.0191], ["Fe", "1a", 0.1723, 0.2243, 0.6886], ["Fe", "1a", 0.1779, 0.5002, 0.3775], ["Fe", "1a", 0.4979, 0.8519, 0.8544], ["Fe", "1a", 0.5035, 0.1401, 0.184], ["Fe", "1a", 0.5094, 0.8628, 0.4991], ["Fe", "1a", 0.6535, 0.3675, 0.862], ["Fe", "1a", 0.6693, 0.6418, 0.1807], ["Fe", "1a", 0.6753, 0.3558, 0.5024], ["C", "1a", 0.2826, 0.8001, 0.2125], ["C", "1a", 0.3995, 0.56, 0.6673], ["C", "1a", 0.7735, 0.06, 0.6856], ["C", "1a", 0.8918, 0.313, 0.2142]]}}, "values": {"formation_energy_eV_per_atom": 0.179, "energy_above_hull_meV_per_atom": 199, "cohesive_energy_eV_per_atom": 5.28, "band_gap_eV": 0.0, "states_at_fermi_level_per_eV_per_atom": 0.54, "unenhanced_sommerfeld_coefficient_mJ_per_K2_per_mol_of_atoms": 1.27, "density_g_per_cm3": 7.84, "volume_Å3_per_atom": 10.04, "magnetic_order": "ferromagnetic", "kind_of_order_is_decided_in_this_method": true, "net_moment_μB_per_formula_unit": 26.15, "dimensions_of_bonding": 3, "is_polar": true, "nearest_neighbours_Å": {"Fe–C": 1.98, "Mo–C": 2.1}, "neighbours": {"Mo": "3 C (1 at 2.10, 1 at 2.11 and 1 at 2.36 Å, the nearest two 98° apart) and 11 Fe at 2.52 to 2.76 Å", "Fe1, Fe4 and Fe10": "2 C at 1.98 to 2.05 Å (146 to 150° apart), 11 Fe at 2.42 to 2.86 Å and 1 Mo at 2.52 to 2.74 Å", "Fe2": "3 C (1 at 2.10, 1 at 2.11 and 1 at 2.22 Å), 10 Fe at 2.42 to 2.83 Å and 1 Mo at 2.57 Å", "Fe3": "3 C (1 at 2.06, 1 at 2.09 and 1 at 2.45 Å, the nearest two 98° apart), 9 Fe at 2.48 to 2.79 Å and 2 Mo at 2.69 and 2.73 Å", "Fe5, Fe8 and Fe11": "3 C at 2.03 to 2.29 Å and 11 Fe at 2.45 to 2.86 Å", "Fe6": "3 C (2 at 2.04 and 1 at 2.39 Å, the nearest two 100° apart), 9 Fe at 2.46 to 2.81 Å and 2 Mo at 2.64 Å", "Fe7": "2 C at 2.01 Å (147° apart), 10 Fe at 2.48 to 2.79 Å and 2 Mo at 2.69 and 2.76 Å", "Fe9": "3 C (1 at 2.03, 1 at 2.10 and 1 at 2.54 Å, the nearest two 101° apart), 10 Fe at 2.45 to 2.77 Å and 1 Mo at 2.63 Å", "C1": "7 Fe at 1.99 to 2.39 Å and 1 Mo at 2.10 Å", "C2": "8 Fe at 1.98 to 2.45 Å", "C3": "7 Fe at 2.02 to 2.22 Å and 1 Mo at 2.36 Å", "C4": "7 Fe (6 at 2.01 to 2.20 and 1 at 2.54 Å) and 1 Mo at 2.11 Å"}, "lowest_mixture_of_other_formulas": [{"formula": "Fe", "share_of_atoms": 0.688}, {"formula": "C", "share_of_atoms": 0.188}, {"formula": "MoC", "space_group": "P-6m2", "share_of_atoms": 0.125, "formation_energy_eV_per_atom": -0.159, "structure_is_from": "the Materials Project"}], "energy_above_that_mixture_meV_per_atom": 199}, "notes_on_the_results": {"notes": ["Through its 3 C, Mo shares edges with 2 Fe, and corners with 17 Fe. Through its 2 to 3 C, each Fe shares edges with 0 to 1 Mo and 0 to 2 Fe, and corners with 0 to 2 Mo and 12 to 17 Fe (Fe–C–Fe 66 to 146°).", "The formation energy is relative to bcc Mo, ferromagnetic bcc Fe and graphite.", "Learned potentials relaxed some other structures of this formula and put them higher, and DFT didn't calculate them. The nearest is in space group Pmmm, and is estimated to lie about 65 meV per atom higher."]}, "run_times": {"relaxation_and_ground_state": ["The learned potential PET-OMat, first guess at the structure, which DFT may not use (16 atoms): 9 s on 4 vCPUs (AMD EPYC).", "r²SCAN single point (16 atoms, 60 k-points, spin-polarised): 3.0 min on 4 vCPUs (Intel Xeon).", "r²SCAN relaxation, 6 runs (spin-polarised): from 1.8 min (16 atoms, 240 k-points, 12 steps) to 6.2 min (16 atoms, 240 k-points, 14 steps) on 16 vCPUs, summing to 18 min.", "r²SCAN single point, 67 runs: from 12 s (16 atoms, 192 k-points, spin-polarised, light settings) to 4.6 min (16 atoms, 540 k-points, spin-polarised) on 16 vCPUs, summing to 41 min.", "r²SCAN single point with band energies, 3 runs (16 atoms, 540 k-points, spin-polarised): from 74 s (bands at 226 k-points) to 3.6 min (bands at 227 k-points) on 16 vCPUs, summing to 6.1 min.", "Together these used 17 vCPU-hours."]}}